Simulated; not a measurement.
{"formula": "AlTaW2O8", "space_group": "P2/c", "property": "Bader charges", "method": {"name": "r²SCAN+U (U = 3 eV on W), with Bader's analysis of the density", "program": "our DFT code", "known_error": "In our tests on over 100 crystals, our DFT code's and VASP's mean charges of an element differed by 0.01 e in the median, and by about 0.3 e at most, in perchlorates, where our DFT code's match a calculation with all the electrons."}, "notes": ["Sites are numbered by element in the order of the structure's list, and are given only where an element's atoms differ by 0.05 e or more.", "A Bader charge is not an oxidation state: in a salt it's usually smaller, and in an alloy it also counts how the atoms share the space.", "Our own script averages the atoms' charges, and gives any maximum of the density on a bond between two like atoms of a non-metal or metalloid to those atoms.", "The values leave out spin–orbit coupling.", "The remaining notes are on the crystal's structure and ground state.", "The gap in r²SCAN+U may be too narrow, but a U on Mo or W can also open a gap in a crystal that is really a metal.", "The magnetic orders were compared without spin–orbit coupling, which is strong on W, and can change which is lowest.", "r²SCAN+U can choose the wrong magnetic order, or give one to a crystal that really has none."], "caution": "The crystal's structure or ground state is in some doubt; see the notes after the results.", "structure": {"cell": {"a": 5.075, "b": 5.56, "c": 10.633, "beta": 119.67}, "sites": [["Al", "2e", 0, 0.1653, 0.25], ["Ta", "2f", 0.5, 0.8631, 0.25], ["W", "4g", 0.2423, 0.3507, 0.9976], ["O", "4g", 0.0223, 0.3799, 0.1205], ["O", "4g", 0.0512, 0.1028, 0.6372], ["O", "4g", 0.4288, 0.133, 0.3581], ["O", "4g", 0.4809, 0.3679, 0.8815]], "relaxed_in": "r²SCAN+U (U = 3 eV on W)", "starting_structure": "a calculated one from the Alexandria database"}, "values": {"mean_charges_e": {"Al": 2.6, "Ta": 3.04, "W": 2.54, "O": -1.34}, "charges_of_unlike_sites_e": {"O1": -1.36, "O2": -1.35, "O3": -1.38, "O4": -1.26}, "mean_basin_volumes_Å3": {"Al": 3.3, "Ta": 8.9, "W": 11.0, "O": 12.0}}, "ground_state": {"method": "r²SCAN+U", "program": "our DFT code", "energy_above_hull_meV_per_atom": 53, "magnetic_order": "antiferromagnetic"}, "notes_on_the_results": {"notes": ["The remaining notes are on the crystal's structure and ground state.", "Learned potentials relaxed some other structures of this formula and put them higher, and DFT didn't calculate them, so one may still be lower.", "A U works against bonds between atoms of Mo or W, and favours moments in their place. In this crystal, atoms of Mo or W have moments, and their polyhedra share edges or faces. Not all such neighbours really bond. But if these do, their moments, their couplings and the gap may be false, and a form with shorter bonds may be more stable. An oxide may also seem much more stable than it is: of 36 with such moments, the U lowered the energy above the hull in 28, and by over 100 meV per atom in 11."]}, "run_times": {"this_property": ["Our DFT code, r²SCAN+U single point with Bader charges (24 atoms, 150 k-points, spin-polarised): 75 s on 16 vCPUs (AMD EPYC)."]}}